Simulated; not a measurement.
{"formula": "BiB2O4F", "space_group": "P3_2", "property": "second-order optical susceptibility", "method": {"name": "r²SCAN perturbation theory to third order, for the electrons at low frequency with the ions held", "program": "The DFT code, with our own scripts for the figures over directions", "known_error": "In our tests on 17 crystals with gaps over 1.5 eV in r²SCAN, a main entry was typically 15% from the one measured with infrared light and at worst 3 times it, in NaNO₂, and small entries were far rougher."}, "notes": ["The response has local fields but no excitons, and keeps r²SCAN's own gap, which is about 5.0 eV on its k-mesh, though a mesh can miss the band edges.", "d is half of χ⁽²⁾, in Voigt's notation with x along a and z along c. Symmetry, and Kleinman's at low frequency, gives the entries that aren't listed, and all change sign in the inverted crystal.", "A powder's d is Kurtz and Perry's root mean square over orientations, which ignores phase matching. The largest d is a size, without its sign.", "Miller's ratio is the powder's d over the cube of the mean linear susceptibility.", "Where a cation has a lone pair, as Pb, Bi and Sn can, r²SCAN can greatly overstate the polar distortion, as it did in PbTiO₃ and Sn₂P₂S₆.", "The tests that give the known error had no compound of Bi.", "The values leave out spin–orbit coupling.", "The remaining notes are on the crystal's structure and ground state.", "With spin–orbit coupling a gap in r²SCAN is usually too narrow, so it needn't be nearer the real one than the gap without."], "structure": {"cell": {"a": 6.722, "c": 6.47}, "sites": [["Bi", "3a", 0.0393, 0.4331, 0], ["B", "3a", 0.017, 0.3965, 0.4506], ["B", "3a", 0.0237, 0.9035, 0.0018], ["O", "3a", 0.0375, 0.0946, 0.886], ["O", "3a", 0.149, 0.5914, 0.3149], ["O", "3a", 0.1529, 0.3528, 0.6007], ["O", "3a", 0.3108, 0.1089, 0.6404], ["F", "3a", 0.5763, 0.1445, 0.9025]], "relaxed_in": "r²SCAN", "starting_structure": "a measured one from the Crystallography Open Database"}, "values": {"powder_d_pm_per_V": 2.54, "largest_d_with_pump_and_harmonic_polarised_alike_pm_per_V": 3.94, "light_polarised_for_that_d": "along c", "d_pm_per_V": {"d33": 3.94, "d22": -2.43, "d31": -1.5, "d11": 0.49}, "refractive_indices_for_light_polarised": {"across c": 1.893, "along c": 1.924}, "miller_ratio_pm_per_V": 0.14}, "ground_state": {"method": "r²SCAN", "program": "dft", "energy_above_hull_meV_per_atom": 0, "magnetic_order": "none"}, "notes_on_the_results": {"notes": ["The remaining notes are on the crystal's structure and ground state.", "Without spin–orbit coupling, a wide gap in r²SCAN of an oxide of Bi is typically within about 10% of the measured edge of absorption."]}, "run_times": {"this_property": ["r²SCAN DFPT Raman tensors and χ⁽²⁾ with their ground state (24 atoms, 3×3×3 k-mesh, further k-points of its own for the field's response): 83 s on 16 vCPUs (AMD EPYC)."]}}